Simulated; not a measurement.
{"formula": "Cd5MnBr12", "space_group": "C2/m", "property": "relaxed structure and formation energy", "method": {"name": "r²SCAN+U+rVV10 (U = 1.7 eV on Mn)", "program": "dft", "known_error": "On oxides and halides with a U in our tests, it missed measured formation enthalpies by 0.03 eV per atom and volumes by 2% on average. Its competing phases and elements may have used any of our builds. Put on one zero, their energies agreed within 0.13 meV per atom in nine of ten, but about one magnetic run in fifty ended in another state."}, "notes": ["A learned potential took the relaxation's first steps, and DFT finished it. No distortion of lower symmetry was looked for, except any that an order of spins or orbitals brings, so the crystal may be unstable against one.", "The hull is built from a list of measured and predicted phases of these elements, in the same method. Most of those were relaxed by a learned potential and then loosely by DFT, which in a few left the potential's cell as it was.", "The energies of the metals with a U, and of O₂, F₂ and Cl₂, each have a shift that is fitted to measured formation enthalpies.", "A label such as Cd1 counts that element's sites, in the structure's order.", "The formation energy is relative to hcp Cd, Mn's fitted energy and solid Br₂.", "Our list of phases has no other structure of this formula, so none was compared.", "In our tests on five chlorides and bromides, the gap in r²SCAN with a U was up to 1.5 eV too narrow.", "r²SCAN+U+rVV10 can choose the wrong magnetic order, or give one to a crystal that really has none."], "caution": "Some of these results are doubtful; see the notes after them.", "values": {"formation_energy_eV_per_atom": -1.082, "energy_above_hull_meV_per_atom": 1, "band_gap_eV": 3.21, "density_g_per_cm3": 5.11, "volume_Å3_per_atom": 28.44, "magnetic_order": "antiferromagnetic", "kind_of_order_is_decided_in_this_method": false, "net_moment_μB_per_formula_unit": 0.0, "dimensions_of_bonding": 2, "is_polar": false, "nearest_neighbours_Å": {"Mn–Br": 2.71, "Cd–Br": 2.78}, "neighbours": {"Cd1, Cd2 and Cd3": "6 Br at 2.78 Å [CdBr₆ octahedron, angles 86 to 92°]", "Mn": "6 Br at 2.71 Å [MnBr₆ octahedron]", "Br1 and Br3": "1 Mn at 2.71 Å and 2 Cd at 2.78 Å", "Br2 and Br4": "3 Cd at 2.78 Å"}, "shortest_distances_of_other_pairs_Å": {"Cd–Cd": 3.96, "Cd–Mn": 3.96}, "lowest_mixture_of_other_formulas": [{"formula": "CdBr2", "space_group": "P6_3mc", "share_of_atoms": 0.833, "formation_energy_eV_per_atom": -1.048, "structure_is_from": "the Materials Project"}, {"formula": "MnBr2", "space_group": "P-3m1", "share_of_atoms": 0.167, "formation_energy_eV_per_atom": -1.259, "structure_is_from": "the Materials Project"}], "energy_above_that_mixture_meV_per_atom": 1}, "structure": {"cell": {"a": 6.861, "b": 11.884, "c": 12.763, "beta": 79.69}, "sites": [["Cd", "2a", 0, 0, 0], ["Cd", "4g", 0, 0.3333, 0], ["Cd", "4h", 0, 0.1667, 0.5], ["Mn", "2d", 0, 0.5, 0.5], ["Br", "4i", 0.1341, 0, 0.6227], ["Br", "4i", 0.2913, 0, 0.1255], ["Br", "8j", 0.1216, 0.3375, 0.6227], ["Br", "8j", 0.2084, 0.1668, 0.8745]], "relaxed_in": "r²SCAN+U+rVV10 (U = 1.7 eV on Mn)", "before_relaxation": {"source": "a calculated one from the Alexandria database", "space_group": "C2/m", "cell": {"a": 6.98, "b": 12.113, "c": 13.81, "beta": 90.03}, "sites": [["Cd", "2a", 0, 0, 0], ["Cd", "4g", 0, 0.3332, 0], ["Cd", "4h", 0, 0.1667, 0.5], ["Mn", "2d", 0, 0.5, 0.5], ["Br", "4i", 0.1787, 0, 0.6111], ["Br", "4i", 0.3336, 0, 0.1147], ["Br", "8j", 0.1608, 0.3392, 0.6112], ["Br", "8j", 0.1663, 0.1667, 0.8851]]}}, "notes_on_the_results": {"notes": ["The lowest orders that were compared lie within 1 meV per magnetic atom of each other, so in this method the crystal would order only below about 10 K, if at all, unless other pairs of spins couple more strongly.", "Through their 6 Br, Cd1 and Cd2 each share edges with 6 Cd. Through its 6 Br, Cd3 shares edges with 3 Cd and 3 Mn. Through its 6 Br, Mn shares edges with 6 Cd.", "The strongest bonds, judged by their lengths, form layers, and the shortest contact between those is Br–Br at 3.89 Å.", "The magnetic order is undecided, since the lowest states are too close to rank with confidence.", "Occupations of the d shells' natural orbitals, out of 1 for each spin, with U = 1.7 eV on Mn: Mn, majority 1.00 × 5 and minority 0.10 × 2, 0.02 × 3.", "Whether the band gap is direct is left open, since the calculated cell, of 36 atoms, is nearly 6 copies of a smaller one, whose bands it folds together."]}, "run_times": {"relaxation_and_ground_state": ["The learned potential PET-OMat, first guess at the structure, which DFT may not use (18 atoms): 11 s on 4 vCPUs (AMD EPYC).", "r²SCAN+U+rVV10 single point, 15 runs (spin-polarised): from 7 s (18 atoms, 24 k-points, light settings) to 69 s (36 atoms, 24 k-points, light settings) on 16 vCPUs, summing to 6.2 min.", "r²SCAN+U+rVV10 relaxation, 6 runs (spin-polarised): from 19 s (18 atoms, 24 k-points, 2 steps) to 1.8 min (36 atoms, 48 k-points, 2 steps) on 16 vCPUs (Intel Xeon), summing to 5.8 min.", "r²SCAN+U+rVV10 single point with band energies, 2 runs (36 atoms, 48 k-points, spin-polarised): 70 s (bands at 34 k-points) and 1.9 min (bands at 20 k-points) on 16 vCPUs (Intel Xeon).", "Together these used 4.0 vCPU-hours."]}}